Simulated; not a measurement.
{"formula": "Sr2Zn3O5", "space_group": "Immm", "property": "effective masses", "method": {"name": "r²SCAN without spin–orbit coupling or phonons, as the bare bands' conductivity masses, averaged over each edge's carriers at 300 K", "program": "The DFT code and BoltzTraP2 26.3.1"}, "notes": ["A carrier's mass is the harmonic mean over directions.", "The distance to the next band is the least at one k-point, among the states within 0.1 eV of the edge.", "Coordinates of k are in the reciprocal axes of the conventional cell.", "The remaining notes are on the crystal's structure and ground state.", "The gap of an oxide of Zn, Cd, In or tetravalent Sn in r²SCAN is often half the real one."], "caution": "Some of these results are doubtful; see the notes after them.", "structure": {"cell": {"a": 3.361, "b": 4.2, "c": 18.297}, "sites": [["Sr", "4i", 0, 0, 0.3932], ["Zn", "2a", 0, 0, 0], ["Zn", "4i", 0, 0, 0.2146], ["O", "2d", 0.5, 0, 0.5], ["O", "4i", 0, 0, 0.1061], ["O", "4j", 0.5, 0, 0.2777]], "relaxed_in": "r²SCAN", "starting_structure": "a calculated one from the Open Quantum Materials Database"}, "values": {"electron_mass_mₑ": 0.34, "electron_masses_by_direction_mₑ": {"along c": 0.31, "along b": 0.35, "along a": 0.38}, "electron_density_of_states_mass_mₑ": 0.33, "effective_density_of_conduction_states_at_300_K_per_cm3": 4.8e+18, "conduction_bottom_at": "Γ", "distance_to_the_next_conduction_band_eV": 2.46, "hole_mass_mₑ": 1.4, "hole_masses_by_direction_mₑ": {"along b": 0.5, "along a": 6.3, "along c": 25}, "hole_density_of_states_mass_mₑ": 4.1, "effective_density_of_valence_states_at_300_K_per_cm3": 2.1e+20, "valence_top_at": "zone-boundary point k = (0.5, 0.5, 0)", "distance_to_the_next_valence_band_eV": 0.5}, "ground_state": {"method": "r²SCAN", "program": "dft", "energy_above_hull_meV_per_atom": 82, "magnetic_order": "none"}, "notes_on_the_results": {"notes": ["The gap of these bands, 0.99 eV, is well under HSE06's with spin–orbit coupling, 2.01, so their edges may be other states than the real ones, or have other shapes."], "on_the_method": {"known_error": "These bands' gap is far from HSE06's, which our tests don't cover, and a light band's mass can then be off by a factor of two or more."}}, "run_times": {"this_property": ["r²SCAN single point with band energies, 2 runs (10 atoms, 240 k-points): 7 s (bands at 9 k-points) and 20 s (bands at 82 k-points) on 4 vCPUs.", "r²SCAN single point with band energies, 4 runs (10 atoms, 240 k-points): from 5 s (bands at 249 k-points) to 8 s (bands at 251 k-points) on 16 vCPUs, summing to 26 s.", "BoltzTraP2, band interpolation and Boltzmann transport (10 atoms, 2 bands, 551 irreducible k-points): 41 s on 4 vCPUs (AMD EPYC).", "Together these used 11 vCPU-minutes."]}}